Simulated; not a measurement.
{"formula": "K4NiF6", "space_group": "R-3c", "property": "orbital make-up of the electronic states", "method": {"name": "r²SCAN+U (U = 2.4 eV on Ni), with Löwdin's projections of the states", "program": "our DFT code", "known_error": "In our tests on eleven compounds of Cr to Ni, VASP's U, which acts on other orbitals than our DFT code's, gave the d states 1 to 9 points more of the valence edge, in one made the lowest empty state another band's, and moved the d states' centre up by up to 0.4 eV and the anion's p down by up to 0.6 in the five where those were compared, while another choice of orbitals often changes a share by 10 to 60% of itself."}, "notes": ["Our DFT code projects the states on free atoms' orbitals, made orthogonal by Löwdin's method, and our own script averages over energy, so counts and shares are approximate.", "A shell's centre is the mean energy of the middle 80% of its filled states, over all its element's atoms, and its marks are the means around their 10% and 90% points. Its count includes its share of the bonds, so a formally empty shell has one too.", "What a shell has below the lowest energy that is counted, as in the 2s bands of N, O and F, is left out, so its count can be short.", "Energies are from the valence-band top, and states are counted down to −12 eV, or −17 for K 3p. A shell may have gaps between its marks, so its centre is a mean and needn't be a level. Weight in a distant band can pull a mark far out, and the centre too.", "The U lowers the filled states of the shell that it acts on and raises the empty ones, so these figures depend on its size.", "The shares of the highest filled and the lowest empty state are means over any states that are degenerate with them. Those within 0.3 eV can differ, since a flatter band nearby can outweigh that state.", "The rest of the states lies in shells that aren't named, such as most elements' outer s, or in no orbital, as between the atoms. Most metals' empty p shells aren't projected on, so their neighbours' counts and shares take in part of that weight.", "The remaining notes are on the crystal's structure and ground state.", "In our tests on five chlorides and bromides, the gap in r²SCAN with a U was up to 1.5 eV too narrow. We have tested no fluoride, whose gap may be several eV too narrow.", "r²SCAN+U can choose the wrong magnetic order, or give one to a crystal that really has none."], "caution": "The crystal's structure or ground state is in some doubt; see the notes after the results.", "values": {"filled_shells": {"K 3p": {"electrons_per_atom": 6.0, "centre_eV": -10.77, "lower_mark_eV": -11.0, "upper_mark_eV": -10.6}, "Ni 3d": {"electrons_per_atom": 8.2, "centre_eV": -1.43, "lower_mark_eV": -4.0, "upper_mark_eV": 0.0}, "F 2p": {"electrons_per_atom": 5.8, "centre_eV": -1.98, "lower_mark_eV": -3.2, "upper_mark_eV": -0.9}}, "shares_within_0.3_eV_of_the_valence_band_top_percent": {"Ni 3d": 60, "F 2p": 39, "the rest": 1}, "shares_within_0.3_eV_of_the_conduction_band_bottom_percent": {"Ni 3d": 88, "F 2p": 9, "the rest": 3}, "shares_of_the_highest_filled_state_percent": {"Ni 3d": 55, "F 2p": 45, "the rest": 1}, "shares_of_the_lowest_empty_state_percent": {"Ni 3d": 88, "F 2p": 9, "the rest": 3}, "other_spins_edge_below_the_valence_band_top_eV": 0.0, "other_spins_edge_above_the_conduction_band_bottom_eV": 0.22, "top_and_bottom_have_opposite_spins": false}, "structure": {"cell": {"a": 9.967, "c": 12.504}, "sites": [["K", "6a", 0, 0, 0.25], ["K", "18e", 0.3664, 0, 0.25], ["Ni", "6b", 0, 0, 0], ["F", "36f", 0.0234, 0.177, 0.4058]], "relaxed_in": "r²SCAN+U (U = 2.4 eV on Ni)", "starting_structure": "a calculated one from the Alexandria database"}, "ground_state": {"method": "r²SCAN+U", "program": "our DFT code", "energy_above_hull_meV_per_atom": 11, "magnetic_order": "ferromagnetic", "kind_of_order_is_decided_in_this_method": false}, "notes_on_the_results": {"notes": ["The highest energy at which K 3p holds most of the states is −10.55 eV, and the next band begins 6.25 eV above that.", "The remaining notes are on the crystal's structure and ground state.", "The magnetic order is undecided, since the lowest states are too close to rank with confidence."]}, "run_times": {"this_property": ["Our DFT code, r²SCAN+U single point with density of states (22 atoms, 4×4×4 k-mesh, 8×8×8 k-mesh for the density of states, spin-polarised): 33 s on 16 vCPUs (AMD EPYC)."]}}